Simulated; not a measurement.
{"formula": "CoPt2", "space_group": "Cm", "property": "orbital make-up of the electronic states", "method": {"name": "r²SCAN, with Löwdin's projections of the states", "program": "our DFT code", "known_error": "In our tests on 61 crystals, our DFT code and VASP agreed within 0.05 eV on a centre and 1 point on a share nine times in ten, but another choice of orbitals often changes a share by 10 to 60% of itself, and typically moves a centre by 0.1 eV, or by 0.3 for an early metal's d and 0.7 for a metal's p."}, "notes": ["Our DFT code projects the states on free atoms' orbitals, made orthogonal by Löwdin's method, and our own script averages over energy, so counts and shares are approximate.", "A shell's centre is the mean energy of the middle 80% of its filled states, over all its element's atoms, and its marks are the means around their 10% and 90% points. Its count includes its share of the bonds, so a formally empty shell has one too.", "Energies are from the Fermi level, and states are counted down to −12 eV. A shell may have gaps between its marks, so its centre is a mean and needn't be a level. Weight in a distant band can pull a mark far out, and the centre too.", "Densities of states are of both spins, and are converged to about 5%, except beside narrow peaks and in dips. Those at the Fermi level are averaged over about 0.1 eV, so beside a steep edge they take in its tail.", "The rest of the states lies in shells that aren't named, such as most elements' outer s, or in no orbital, as between the atoms. Most metals' empty p shells aren't projected on, so their neighbours' counts and shares take in part of that weight.", "These states are calculated without spin–orbit coupling, which would split Pt 5d.", "The remaining notes are on the crystal's structure and ground state.", "r²SCAN puts the magnetic metals Cr, Fe and Co too low in energy beside many of their compounds, so one that has been made can seem unstable, most of all where that element is among its competing phases.", "r²SCAN can give a metal moments that are too large, or that the real one lacks, and can choose the wrong order."], "caution": "The crystal's structure or ground state is in some doubt; see the notes after the results.", "structure": {"cell": {"a": 10.127, "b": 2.722, "c": 6.397, "beta": 104.86}, "sites": [["Co", "2a", 0, 0, 0], ["Co", "2a", 0.3345, 0, 0.6697], ["Pt", "2a", 0.0464, 0, 0.6259], ["Pt", "2a", 0.3946, 0, 0.2744], ["Pt", "2a", 0.6711, 0, 0.3442], ["Pt", "2a", 0.7287, 0, 0.9405]], "relaxed_in": "r²SCAN", "starting_structure": "a calculated one from the Alexandria database"}, "values": {"filled_shells": {"Co 3d": {"electrons_per_atom": 7.6, "centre_eV": -2.95, "lower_mark_eV": -5.2, "upper_mark_eV": -0.8}, "Pt 5d": {"electrons_per_atom": 9.0, "centre_eV": -3.74, "lower_mark_eV": -6.4, "upper_mark_eV": -1.0}}, "states_at_the_fermi_level_per_eV_per_atom": 0.74, "mean_states_per_eV_per_atom_in_ranges_from_the_fermi_level": {"−1.5 to 0 eV": 1.1, "−0.3 to 0 eV": 0.78, "0 to 0.3 eV": 0.93, "0 to 1.5 eV": 0.85}, "shares_at_the_fermi_level_percent": {"Pt 5d": 50, "Co 3d": 40, "the rest": 10}, "states_at_the_fermi_level_per_eV_per_atom_of_its_element": {"Co 3d": 0.89, "Pt 5d": 0.55}}, "ground_state": {"method": "r²SCAN", "program": "our DFT code", "energy_above_hull_meV_per_atom": 101, "magnetic_order": "ferromagnetic"}, "notes_on_the_results": {"notes": ["Within 1.5 eV of the Fermi level the density of states, per eV and atom and averaged over about 0.1 eV, is highest (1.46) at the lower end of that range. Within 1.5 eV of the Fermi level it is lowest (0.33) at the upper end of that range.", "The remaining notes are on the crystal's structure and ground state.", "The crystal lies 101 meV per atom above another structure of this formula, one from Alexandria in space group I4/mmm."]}, "run_times": {"this_property": ["Our DFT code, r²SCAN single point with density of states (6 atoms, 1,014 k-points, 6,875-point k-mesh for the density of states, spin-polarised): 7.4 min on 16 vCPUs (Intel Xeon)."]}}